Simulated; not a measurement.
{"formula": "Ba2MgAg6Zn", "space_group": "C2/m", "property": "plasma frequency and Fermi velocity", "method": {"name": "r²SCAN", "program": "The DFT code and BoltzTraP2 26.3.1", "known_error": "In our tests on 28 metals, its plasma frequencies missed the measured ones by 13% in the median and were mostly too high, most of all in the magnets Fe and FeSn, at 1.7 and 2.6 times the measured."}, "notes": ["BoltzTraP2 interpolated the bands from 1656 irreducible k-points. The sums over the Fermi surface are at 300 K, without spin–orbit coupling. The plasma frequency is Drude's, unscreened. All electrons are taken to have one mean free path λ, which isn't calculated. Correlations that make electrons heavier are left out."], "structure": {"cell": {"a": 13.05, "b": 5.947, "c": 8.817, "beta": 130.34}, "sites": [["Ba", "4i", 0.247, 0, 0.8065], ["Mg", "2a", 0, 0, 0], ["Ag", "4i", 0.2513, 0, 0.389], ["Ag", "8j", 0.0335, 0.2524, 0.2891], ["Zn", "2d", 0, 0.5, 0.5]], "relaxed_in": "r²SCAN", "starting_structure": "a calculated one from the Alexandria database"}, "values": {"plasma_frequency_eV": 3.41, "rms_fermi_velocity_1e5_m_per_s": 4.74, "resistivity_times_mean_free_path_1e-16_ohm_m2": 21.5, "lowest_plasma_frequency_eV": 3.1, "highest_plasma_frequency_eV": 3.62, "resistivity_times_mean_free_path_along_best_axis_1e-16_ohm_m2": 19.3, "resistivity_times_mean_free_path_along_worst_axis_1e-16_ohm_m2": 23.5}, "ground_state": {"method": "r²SCAN", "program": "dft", "energy_above_hull_meV_per_atom": 97, "magnetic_order": "none"}, "notes_on_the_results": {"notes": ["The plasma frequency is 3.62 eV along b, 3.50 at 9° from c and 3.10 at 9° from the normal to the bc plane, with a root mean square of 3.41. On their own k-mesh, these sums have 0.52 states per eV and atom at the Fermi level.", "The resistivity times λ is 19.3 × 10⁻¹⁶ Ω m² along b, 22.0 at 12° from c and 23.5 at 12° from the normal to the bc plane, with a harmonic mean of 21.5."]}, "run_times": {"this_property": ["r²SCAN single point with band energies, 8 runs (10 atoms, 180 k-points): from 13 s (bands at 82 k-points) to 70 s (bands at 621 k-points) on 16 vCPUs, summing to 5.6 min.", "BoltzTraP2, band interpolation and Boltzmann transport, 4 runs (10 atoms): from 3 s (5 bands, 82 irreducible k-points) to 12 s (6 bands, 1,656 irreducible k-points) on 4 vCPUs (AMD EPYC), summing to 22 s.", "Together these used 92 vCPU-minutes."]}}